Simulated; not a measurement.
{"formula": "Ba2CrN3", "space_group": "P-1", "property": "vacancy", "of": {"defect": "Ba vacancy", "charge": 0}, "method": {"name": "r²SCAN supercell, relaxed in a fixed cell", "program": "dft", "known_error": "In 25 pure metals the vacancy's energy was 0.3 eV from the measured one on average and up to 1.1 eV off, and five vacancies other than O's in compounds with a gap were 0.2 to 1.1 eV too low; no alloy or metallic compound was checked, and of magnetic compounds only two oxides, whose O vacancies were 0.3 and 0.9 eV too high."}, "notes": ["Only the neutral defect was calculated, though in a crystal with a gap a charged one may cost less.", "An element's sites are numbered in the order in which the structure lists them."], "caution": "Some of these results are doubtful; see the notes after them.", "values": {"formation_energy_with_its_atom_put_in_its_element_eV": null, "element_as": null, "change_of_net_moment_muB": null}, "structure": {"cell": {"a": 5.988, "b": 6.256, "c": 7.027, "alpha": 72.79, "beta": 67.5, "gamma": 63.74}, "sites": [["Ba", "2i", 0.0834, 0.1829, 0.1681], ["Ba", "2i", 0.34, 0.5591, 0.3065], ["Cr", "2i", 0.3671, 0.056, 0.6759], ["N", "2i", 0.1422, 0.3383, 0.732], ["N", "2i", 0.3169, 0.9221, 0.4968], ["N", "2i", 0.4046, 0.8493, 0.8932]], "relaxed_in": "r²SCAN", "starting_structure": "a guess, made by putting other elements into another crystal's structure, and relaxing or resizing it with learned potentials"}, "ground_state": {"method": "r²SCAN", "program": "dft", "energy_above_hull_meV_per_atom": 0, "magnetic_order": "none"}, "notes_on_the_results": {"notes": ["Those differ slightly, which adds to the error of any difference between the runs, and can by itself fail a check.", "Its energy isn't settled. It changes the moments of atoms over 5.1 Å away by up to 0.4 μB, so either its own holes or electrons have settled far from it, or the whole supercell has turned magnetic. In a supercell of 60 atoms that repeats every 10.0 Å, the calculation gave 2.78 eV for the vacancy on Ba2, against bcc Ba (space group Im-3m). The cell's net moment changed by 2.00 μB. A lone vacancy's energy in this crystal may be very different, so nothing here counts as a value. A learned potential (PET-OMat) gave DFT its first guess. Eight further starting structures for DFT had a new bond between two of the vacancy's anions. Those gave no clearly lower form.", "The remaining notes are on the crystal's structure and ground state.", "Learned potentials relaxed some other structures of this formula and put them higher, and DFT didn't calculate them, so one may still be lower.", "At its size, the gap in r²SCAN is typically 20 to 40% too narrow, by our tests, and can be under half the real one."]}, "run_times": {"this_property": ["The learned potential PET-OMat, relaxations of a supercell with a vacancy (59 atoms, 2 defect positions): 68 s on 16 vCPUs (AMD EPYC).", "r²SCAN relaxation in a fixed cell, 24 runs (12 k-points): from 25 s (60 atoms, 6 steps) to 2.6 min (59 atoms, spin-polarised, 11 steps) on 16 vCPUs (AMD EPYC), summing to 27 min.", "r²SCAN single point, 28 runs: from 7 s (12 atoms, 240 k-points) to 2.0 min (59 atoms, 48 k-points, spin-polarised) on 16 vCPUs (AMD EPYC), summing to 22 min.", "r²SCAN single point (12 atoms, 60 k-points): 5 s on 4 vCPUs (AMD EPYC).", "r²SCAN single point, 12 runs (59 atoms, 12 k-points, spin-polarised): 1.8 to 13 min each on 16 vCPUs (AMD EPYC), summing to 50 min.", "Together these used 26 vCPU-hours.", "Its runs, timed or not, include those on the perfect crystal, but not any shared ones behind its element's energy."]}}